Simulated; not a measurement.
{"formula": "Tl3Ba2PaO6", "space_group": "C2/m", "property": "relaxed structure and formation energy", "method": {"name": "r²SCAN", "program": "dft", "known_error": "On compounds of Pa to Cm in our tests, with or without rVV10, it missed over 50 measured formation enthalpies by 0.07 to 0.08 eV per atom and 147 volumes by 2.2% on average. Its competing phases and elements may have used any of our builds. Put on one zero, their energies agreed within 0.13 meV per atom in nine of ten, but about one magnetic run in fifty ended in another state."}, "notes": ["A learned potential took the relaxation's first steps, and DFT finished it. No distortion of lower symmetry was looked for, except any that an order of spins or orbitals brings, so the crystal may be unstable against one.", "The values with spin–orbit coupling rest on a further run, with no atom moved. All the others leave it out. With Pa to Cm we haven't tested the coupling's effect on the formation energy against measurement, and it can differ much between functionals and between programs.", "The hull is built from a list of measured and predicted phases of these elements, in the same method. Most of those were relaxed by a learned potential and then loosely by DFT, which in a few left the potential's cell as it was.", "In our tests the cohesive energies of Th to Cm missed by up to 1 eV per atom.", "Without spin–orbit coupling, which lowers free atoms of Tl, Pb, Bi and Po, the cohesive energy is too high.", "A label such as Tl1 counts that element's sites, in the structure's order.", "Our list of phases has no other structure of this formula, so none was compared.", "Few compounds of Pa have been made, so a missing competing phase is likelier than usual.", "Protactinium has no stable isotope, so this crystal is radioactive.", "Where empty 5f levels set the gap, that in r²SCAN can be far narrower than a hybrid functional's, and we haven't tested it against measurement.", "With spin–orbit coupling a gap in r²SCAN is usually too narrow, so it needn't be nearer the real one than the gap without."], "values": {"formation_energy_eV_per_atom": -2.361, "energy_above_hull_meV_per_atom": 68, "cohesive_energy_eV_per_atom": 5.17, "band_gap_eV": 2.31, "gap_is_direct": false, "least_direct_gap_eV": 2.49, "density_g_per_cm3": 8.28, "volume_Å3_per_atom": 20.3, "magnetic_order": "none", "formation_energy_with_spin_orbit_eV_per_atom": -2.335, "band_gap_with_spin_orbit_eV": 2.11, "least_direct_gap_with_spin_orbit_eV": 2.29, "dimensions_of_bonding": 3, "is_polar": false, "nearest_neighbours_Å": {"Pa–O": 2.15, "Tl–O": 2.6, "Ba–O": 2.65}, "neighbours": {"Tl1": "6 O (4 at 2.88 and 2 at 3.11 Å) [TlO₆ octahedron, angles 66 to 114°]", "Tl2": "4 O (2 at 2.60 and 2 at 2.88 Å) [TlO₄, all to one side, with angles of 72, 94, 102 and 172°; 2 more O at 3.45 Å]", "Ba": "6 O (2 at 2.65, 2 at 2.71 and 2 at 2.85 Å)", "Pa": "6 O (4 at 2.15 and 2 at 2.30 Å) [PaO₆ octahedron, angles 86 to 94°]", "O1": "1 Pa at 2.30 Å, 3 Tl (2 at 2.60 and 1 at 3.11 Å) and 2 Ba at 2.85 Å", "O2": "1 Pa at 2.15 Å, 2 Ba at 2.65 and 2.71 Å and 2 Tl at 2.88 Å"}, "shortest_distances_of_other_pairs_Å": {"Tl–Tl": 3.55, "Tl–Pa": 3.75, "Ba–Ba": 3.84, "Tl–Ba": 3.84, "Ba–Pa": 3.84}, "lowest_mixture_of_other_formulas": [{"formula": "Ba4Pa2O9", "space_group": "P2_1/c", "share_of_atoms": 0.625, "formation_energy_eV_per_atom": -3.489, "structure_is_by_analogy": true}, {"formula": "Tl2O", "space_group": "R-3m", "share_of_atoms": 0.375, "formation_energy_eV_per_atom": -0.664, "structure_is_from": "the Materials Project"}], "energy_above_that_mixture_meV_per_atom": 68}, "structure": {"cell": {"a": 6.706, "b": 11.63, "c": 6.599, "beta": 108.78}, "sites": [["Tl", "2a", 0, 0, 0], ["Tl", "4g", 0, 0.3473, 0], ["Ba", "4h", 0, 0.1694, 0.5], ["Pa", "2d", 0, 0.5, 0.5], ["O", "4i", 0.2965, 0, 0.7211], ["O", "8j", 0.2012, 0.3651, 0.6761]], "relaxed_in": "r²SCAN", "before_relaxation": {"source": "a calculated one from the Alexandria database", "space_group": "C2/m", "cell": {"a": 6.762, "b": 11.736, "c": 6.73, "beta": 108.82}, "sites": [["Tl", "2a", 0, 0, 0], ["Tl", "4g", 0, 0.3487, 0], ["Ba", "4h", 0, 0.1693, 0.5], ["Pa", "2d", 0, 0.5, 0.5], ["O", "4i", 0.2946, 0, 0.7141], ["O", "8j", 0.2002, 0.3656, 0.6765]]}}, "notes_on_the_results": {"notes": ["Through its 6 O, Tl1 shares edges with 4 Tl, 4 Ba and 2 Pa, and corners with 4 Ba and 2 Pa. Through its 4 O, Tl2 shares edges with 3 Tl and 2 Pa, and corners with 8 Ba. Through its 6 O, Ba shares edges with 2 Tl, 3 Ba and 3 Pa, and corners with 10 Tl. Through its 6 O, Pa shares edges with 6 Tl and 6 Ba, and corners with 2 Tl.", "The formation energy is relative to hcp Tl, bcc Ba, tetragonal Pa and O₂ molecules.", "No moments survive from a start with parallel spins.", "The band gap is indirect, from a point near k = (0.24, 0, −0.09) to the zone-boundary point k = (0, 1, 0.5). The least direct gap lies at the zone-boundary point k = (0, 1, 0.5). Here k is in the reciprocal axes of the conventional cell."]}, "run_times": {"relaxation_and_ground_state": ["The learned potential PET-MAD, first guess at the structure, which DFT may not use (12 atoms): 16 s on 4 vCPUs (Intel Xeon).", "r²SCAN single point, 3 runs (12 atoms): from 6 s (3×3×3 k-mesh) to 21 s (36 k-points, spin-polarised) on 4 vCPUs, summing to 38 s.", "r²SCAN relaxation (12 atoms, 36 k-points, 7 steps): 17 s on 4 vCPUs (Intel Xeon).", "r²SCAN single point with band energies (12 atoms, 36 k-points, bands at 98 k-points): 10 s on 16 vCPUs (Intel Xeon).", "r²SCAN single point with band energies, 2 runs (12 atoms, 36 k-points): 9 s (bands at 10 k-points) and 14 s (bands at 40 k-points) on 4 vCPUs.", "r²SCAN+SOC single point with band energies, 2 runs (12 atoms, 3×3×3 k-mesh): 8 s (bands at 10 k-points) and 11 s (with a search for the band edges over many further k-points) on 16 vCPUs (Intel Xeon).", "Together these used 14 vCPU-minutes."]}}